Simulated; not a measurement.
{"material": "amorphous Ba₂Ta₂O₇ on GaN", "family": "amorphous insulators on GaN and silicon carbide", "design": {"channel": "GaN", "host": "Ba", "guest": "Ta", "share": 0.5, "nitrogen": 0}, "what": "band alignment of amorphous Ba₂Ta₂O₇ on GaN(0001)", "method": "The line-up is the mean of 10 stacks in r²SCAN, and the insulator's edges are the median of 6 vibrating cells in dielectric-dependent PBE0. All were quenched with the learned potential PET-MAD. The channel's edges are HSE06's, with spin–orbit coupling. The code is our DFT code, but for the channel's lattice and spin–orbit shift and the permittivity, which are VASP's. The interfaces are abrupt, with no interlayer. A stack has a gap if r²SCAN gives it over 0.3 eV at its one k-point. The others are averaged in, and the barriers are unsound if they are the majority. The optical permittivity is from r²SCAN in VASP.", "check_against_measurements": {"summary": "Barriers for holes were compared with 18 photoemission values from three groups, mostly of simple oxides on GaN. A change of insulator within one group's values was 0.63 eV off, against 1.03 eV for predicting no change, but among the metal oxides alone it was hardly better than predicting no change. Barriers for electrons failed the same check (1.6 eV off, no better than no change), and oxynitrides, the interface's own dipole and the other properties are unchecked.", "properties": {"barrier for holes": {"bar": "missed, with an error in a change of 0.63 eV, where 0.5 was allowed and predicting no change gives 1.03", "least_change_taken_as_resolved": "0.65 eV"}}, "failed": {"barrier for electrons": "an error in a change of 1.63 eV, against a bar of 0.50 and 1.60 for predicting no change"}}, "known_limit": "Against 12 measured cases on GaN and SiC, ten of this method's conduction edges were within about 0.8 eV, as often high as low. MgO's was about 3 eV too low, and that of an oxide of Al and Ti 1.5 eV too high. So a change in the barrier for electrons between insulators was no better than predicting none.", "caveats": ["By our own rule, a cell is partly crystallised if its cations' strongest Bragg peak is over half a perfect crystal's. Glassy ones have 0.15 to 0.4 of it, and some lie between.", "The hybrid's gaps of these glasses can miss those of real films by about 2 eV either way. Silica's is 9.9 eV against a measured 8.9 (Afanas'ev and Stesmans, 2000), and MgO's barriers on GaN are 2.3 eV for holes and 0.1 for electrons, against a measured 1.2 and 2.8 (Supardan and colleagues, 2019)."], "against_photoemission": "This very pair wasn't compared. In the check's Ta₂O₅ on GaN, the insulator's conduction edge over the channel's valence edge is 0.78 eV above one group's measured value, and the barrier for holes is 0.44 eV above one group's measured value. This design may miss by another amount.", "percent_of_stacks_with_a_gap": 100.0, "channel_gap_ev": 3.154, "values": {"electron_barrier_ev": 1.898, "hole_barrier_ev": 1.166, "insulator_gap_ev": 6.218, "density_g_cm3": 6.062, "optical_permittivity": 3.246}, "standard_errors_of_sampling": {"electron_barrier_ev": 0.158, "hole_barrier_ev": 0.147, "insulator_gap_ev": 0.213, "density_g_cm3": 0.064, "optical_permittivity": 0.031}, "partly_crystallised_but_counted_with_the_rest": {"stacks": "0 of 10", "cells_of_the_glass": "0 of 6"}, "definitions": "The barrier for holes is the channel's valence edge less the insulator's, and that for electrons is the insulator's conduction edge less the channel's. By our own rule, the glass's valence edge passes over one filled level for every 20 anions, which in oxides usually puts it 0.2 to 0.7 eV under the highest, and with nitrogen can put it further. Its conduction edge passes over up to as many empty levels that are spread over fewer than ten atoms.", "run_times": ["r²SCAN and HSE06 on the channel's crystal in our DFT code (4 atoms): 11 s on 16 vCPUs (Intel Xeon).", "melt, quench and vibrations of the glass with PET-MAD, 6 runs (99 atoms): 1,516 to 2,154 s each on 4 vCPUs (AMD EPYC).", "r²SCAN relaxation of the glass in our DFT code, 6 runs (99 atoms): 281 to 821 s each on 16 vCPUs (AMD EPYC, Intel Xeon).", "levels of the glass in our DFT code, once with HSE06 and twice with dielectric-dependent PBE0, 6 runs (99 atoms): 267 to 786 s each on 16 vCPUs (AMD EPYC, Intel Xeon).", "melt and quench of the insulator on the channel with PET-MAD, 10 runs (276 atoms): 666 to 1,344 s each on 16 vCPUs (AMD EPYC, Intel Xeon).", "r²SCAN relaxation of the stack in our DFT code, 10 runs (366 atoms): 600 to 1,036 s each on 16 vCPUs (AMD EPYC, Intel Xeon)."]}